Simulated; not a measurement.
{"formula": "TaFeSb", "space_group": "F-43m", "property": "dielectric response", "method": {"name": "r²SCAN perturbation theory, at 0 K", "program": "dft"}, "notes": ["In our tests on crystals that have gaps under 1.5 eV and no Pb or Bi, the electronic permittivity was up to 40% off.", "The indices and the reflectance, at normal incidence, hold well below the gap and above the vibrations, and the polarisability is by Clausius and Mossotti's relation.", "The listed frequencies are harmonic, at Γ and transverse, with each degenerate set given once. Stability away from Γ wasn't calculated.", "The static permittivity is for a cell that keeps its shape, so it leaves out any part from a piezoelectric strain.", "The values leave out spin–orbit coupling."], "caution": "Some of these results are doubtful; see the notes after them.", "structure": {"cell": {"a": 5.914}, "sites": [["Ta", "4a", 0, 0, 0], ["Fe", "4c", 0.25, 0.25, 0.25], ["Sb", "4b", 0.5, 0.5, 0.5]], "relaxed_in": "r²SCAN", "starting_structure": "a calculated one from the Alexandria database"}, "values": {"static_permittivity": 34.2, "electronic_permittivity": 19.4, "ionic_permittivity": 14.8, "refractive_index": 4.4, "principal_refractive_indices": [4.404, 4.404, 4.404], "birefringence": 0.0, "reflectance_below_the_gap": 0.397, "electronic_polarisability_Å3_per_formula_unit": 10.6, "static_permittivity_tensor": [[34.2, 0, 0], [0, 34.2, 0], [0, 0, 34.2]], "electronic_permittivity_tensor": [[19.4, 0, 0], [0, 19.4, 0], [0, 0, 19.4]], "born_charges_e": [{"site": "Ta", "mean": 4.59}, {"site": "Fe", "mean": -7.24}, {"site": "Sb", "mean": 2.65}], "infrared_active_frequencies_cm-1": [182, 276], "permittivity_that_each_adds": [1.52, 13.3], "other_optical_frequencies_cm-1": [], "highest_polar_longitudinal_frequency_cm-1": 360}, "ground_state": {"method": "r²SCAN", "program": "dft", "energy_above_hull_meV_per_atom": 0, "magnetic_order": "none"}, "notes_on_the_results": {"notes": ["The k-mesh may be coarse for the vibrations. It wasn't refined further, since a small error in their forces would change the static permittivity by under 4%.", "Of the 14.8 that the ions add to the mean permittivity, 13.3 comes from the vibration at 276 cm⁻¹ (kinetic energy 81% Fe and 15% Sb) and 1.52 from that at 182 cm⁻¹ (51% Sb and 46% Ta). The polar vibrations' mean frequency, weighted by what each adds and taken over inverse squares, is 259 cm⁻¹.", "The lowest optical vibration's kinetic energy is 51% Sb and 46% Ta, and the highest one's 81% Fe and 15% Sb.", "The remaining notes are on the crystal's structure and ground state.", "Without spin–orbit coupling, a narrow gap in r²SCAN of a compound of Sb, Te, Hg or Tl can be too wide as well as too narrow."], "on_the_method": {"known_error": "In our tests against measurements, in r²SCAN, electronic permittivities over 5, in transition metals' compounds, were typically 16% too high (12 crystals), and static ones from 20 to 40 were 16% off (20, mostly measured at room temperature)."}}, "run_times": {"this_property": ["r²SCAN DFPT Γ-point phonons, permittivity and Born charges with their ground state (3 atoms, 7×7×7 k-mesh, further k-points of its own for the field's response): 12 s on 4 vCPUs (AMD EPYC)."]}}